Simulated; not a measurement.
{"formula": "Ba2Ir3O10", "space_group": "C2/m", "property": "surface energy and work function", "of": {"face": "(2 0 -1)", "terminations": ["Ba (out of BaO2), with 2 O at 0.31 Å beneath it as cut", "2 O (out of BaO2), with 2 Ir at 0.91 Å beneath it as cut"]}, "method": {"name": "r²SCAN on a slab", "program": "dft", "known_error": "In our r²SCAN tests on four faces of Fe and Ni, work functions were 0.25 to 1.0 eV too low, and Fe's mean surface energy matched measurement; other magnets' are untested."}, "notes": ["The surface stress is rough: in our test on one face of a metal, it went from 0.8 to 1.9 N/m with the mesh and the thickness.", "The moments are sizes, for each element's outermost atoms, however deep those lie. Each is within a sphere whose radius is about 0.4 of its atom's shortest bond, so a change in that bond at the face changes the value by that alone.", "The cut shares one plane's atoms unevenly between the two sides, and a face that ends in a whole plane can have very different values.", "The cut breaks 12.3 Ba–O (2.65 to 3.00 Å) and 5.3 Ir–O (1.94 to 2.00 Å) bonds per nm², for the two new faces together.", "The slab's two sides differ, so its energy and stress are their means, and any pair of numbers is in the order of the terminations.", "The slab is bare and stoichiometric. A learned potential (PET-OMat) chose its cut and starting positions, from which r²SCAN relaxed it, with its middle held. A reconstruction may have been missed, and no other thickness was tried.", "The values leave out spin–orbit coupling.", "The remaining notes are on the crystal's structure and ground state.", "Without a U, r²SCAN can turn an insulating oxide or halide with moments into a metal.", "The magnetic orders were compared without spin–orbit coupling, which is strong on Ir, and can change which is lowest.", "r²SCAN can give a metal moments that are too large, or that the real one lacks, and can choose the wrong order."], "caution": "Some of these results are doubtful; see the notes after them.", "values": {"mean_surface_energy_J_per_m2": 1.04, "work_function_eV": [4.87, 5.33], "mean_tensile_surface_stress_averaged_over_directions_N_per_m": 0.5, "outer_atoms_move_out_from_slab_middle_A": [{"Ba": -0.18}, {"O": 0.0}], "moment_within_spheres_of_topmost_atoms_μB": [{"O": 0.14, "Ir": 0.22}, {"O": 0.12, "Ir": 0.33}], "their_moment_within_spheres_in_the_crystal_μB": [{"O": 0.39, "Ir": 0.83}, {"O": 0.01, "Ir": 0.37}]}, "structure": {"cell": {"a": 18.256, "b": 6.082, "c": 7.629, "beta": 112.65}, "sites": [["Ba", "4i", 0.114, 0, 0.7195], ["Ba", "4i", 0.2154, 0, 0.3035], ["Ir", "4g", 0, 0.2474, 0], ["Ir", "4i", 0.3226, 0, 0.9846], ["Ir", "4i", 0.4211, 0, 0.5332], ["O", "4e", 0.25, 0.25, 0], ["O", "4h", 0, 0.295, 0.5], ["O", "4i", 0.022, 0, 0.1752], ["O", "4i", 0.2707, 0, 0.7288], ["O", "4i", 0.3675, 0, 0.2613], ["O", "4i", 0.4754, 0, 0.816], ["O", "8j", 0.1087, 0.2555, 0.017], ["O", "8j", 0.1428, 0.2703, 0.4574]], "relaxed_in": "r²SCAN", "starting_structure": "a calculated one from the Alexandria database", "slab": {"atoms": 120, "thickness_A": 13.7, "surface_cell": {"a": 9.86, "b": 12.16, "gamma": 108.1}}}, "ground_state": {"method": "r²SCAN", "program": "dft", "energy_above_hull_meV_per_atom": 28, "magnetic_order": "antiferromagnetic"}, "notes_on_the_results": {"notes": ["Relaxing moves O atoms by up to 1.2 Å, so the values are of a face that has rearranged, and may no longer end as it was cut.", "The slab was started in the crystal's magnetic order, and no other was tried, but the spins of some Ir atoms near a face turned over.", "Another cut of this face gives 1.14 J/m², as the mean of its two sides.", "The remaining notes are on the crystal's structure and ground state.", "In its magnetic order, a distortion shifts atoms by up to 0.01 Å, which is averaged out in the structure that is given.", "Spin–orbit coupling takes the ground state's density of states at the Fermi level from 0.17 to 0.29 per eV per atom."]}, "run_times": {"this_property": ["The learned potential PET-OMat, first guess at the structure, which DFT may not use (60 atoms): 17 s on 4 vCPUs (AMD EPYC).", "The learned potential PET-OMat, screening and relaxations of candidate slabs, 6 runs: from 7 s (at most 96 atoms) to 13 min (at most 160 atoms, 8 faces) on 16 vCPUs, summing to 28 min.", "r²SCAN relaxation in a fixed cell, 5 runs (120 atoms, spin-polarised, cell with vacuum): from 8.4 min (12 k-points, 9 steps) to 21 min (12 k-points, 13 steps) on 16 vCPUs (AMD EPYC), summing to 79 min.", "r²SCAN single point, 8 runs (spin-polarised): from 6.0 min (60 atoms, 288 k-points) to 21 min (120 atoms, 30 k-points, cell with vacuum) on 16 vCPUs (AMD EPYC), summing to 1.7 h.", "r²SCAN single point with band energies (120 atoms, 36 k-points, bands at 14 k-points, spin-polarised, cell with vacuum): 19 min on 16 vCPUs (AMD EPYC).", "Together these used 61 vCPU-hours.", "These runs were for 5 cuts of its faces together."]}}